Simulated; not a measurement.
{"formula": "RbMnZnH6", "space_group": "P-6m2", "property": "Bader charges", "method": {"name": "r²SCAN, with Bader's analysis of the density", "program": "our DFT code", "known_error": "In our tests on over 100 crystals, our DFT code's and VASP's mean charges of an element differed by 0.01 e in the median, and by about 0.3 e at most, in perchlorates, where our DFT code's match a calculation with all the electrons."}, "notes": ["A Bader charge is not an oxidation state: in a salt it's usually smaller, and in an alloy it also counts how the atoms share the space.", "Our own script averages the atoms' charges, and gives any maximum of the density on a bond between two like atoms of a non-metal or metalloid to those atoms.", "The remaining notes are on the crystal's structure and ground state.", "r²SCAN can choose the wrong magnetic order, or give one to a crystal that really has none."], "caution": "The crystal's structure or ground state is in some doubt; see the notes after the results.", "structure": {"cell": {"a": 4.587, "c": 5.713}, "sites": [["Rb", "1a", 0, 0, 0], ["Mn", "1d", "1/3", "2/3", 0.5], ["Zn", "1f", "2/3", "1/3", 0.5], ["H", "6n", 0.4819, 0.5181, 0.3059]], "relaxed_in": "r²SCAN", "starting_structure": "a calculated one from the Alexandria database"}, "values": {"mean_charges_e": {"Rb": 0.83, "Mn": 0.91, "Zn": 0.77, "H": -0.42}, "mean_basin_volumes_Å3": {"Rb": 27.0, "Mn": 12.3, "Zn": 13.8, "H": 8.4}}, "ground_state": {"method": "r²SCAN", "program": "our DFT code", "energy_above_hull_meV_per_atom": 57, "magnetic_order": "antiferromagnetic"}, "notes_on_the_results": {"notes": ["The remaining notes are on the crystal's structure and ground state.", "Without a U, the gap in r²SCAN of a compound with moments on an open d shell can be several times too narrow."]}, "run_times": {"this_property": ["Our DFT code, r²SCAN single point with Bader charges (18 atoms, 256 k-points, spin-polarised): 75 s on 4 vCPUs (Intel Xeon)."]}}